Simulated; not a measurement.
{"material": "amorphous SiO₂/largely crystalline HfO₂ with an oxide layer of 75% Sc and 25% Ge", "family": "dipole layers between amorphous silica and largely crystalline hafnia", "design": {"dopant": "Ge", "codopant": "Sc", "share": 75}, "added_cations_1e14_per_cm2": {"Ge": 1.81, "Sc": 5.44}, "method": "Learned potentials made this structure. NEP89 quenched the two films, and PET-MAD relaxed them, and then, with every mass set to 25 u, melted the middle of the stack at 5000 K, held it at 3200 K for 4.5 ps, cooled it to 1400 K in 9 ps and then to 100 K, and relaxed it. r²SCAN at 500 eV (PAW, Γ point, dipole correction) then relaxed it for up to 12 steps, towards 0.12 eV/Å. Atoms tagged 0 stayed where the potentials put them, and those tagged 2 moved as one body. The undoped stacks' and crystalline oxides' values were calculated beforehand in the DFT code, with the same PAW files. A threshold shift is the vacuum step of a blank, which is the same stack with a layer of HfO₂, less this stack's.", "check_against_measurements": "This method missed its check: for six elements, differences between mean shifts were 0.32 V off, where 0.25 was allowed and predicting no change gives 0.44. That supports a large change's direction, and not its size. The other quantities are unchecked. No measured shift was compared for Ge. Measured with Sc alone, in other stacks: −0.05 V for a whole film of its oxide, with fixed charge taken out (Adachi et al., ECS Transactions 11(4), 157, 2007).", "limits": "There is no silicon channel, gate metal or fixed charge, and the layer was put at the interface by hand. The potentials have no explicit long-range electrostatics. PET-MAD's energies favour large dipoles more than r²SCAN's do, so it probably exaggerates differences between layers. The slab's free faces can set its gap. The melt's height is fixed by an assumed volume for each oxide, which the added thickness mostly repeats.", "note": "This is one small glass. Its step scatters from glass to glass by 0.6 to 1.2 V, depending on the layer, so only the mean of many is a prediction. A state's shares are as the DFT code divides it among the atoms, and another division would give other shares.", "zero_of_the_shifts": "The blank only adds HfO₂ to HfO₂, which should shift nothing, yet its vacuum step lies 0.26 ± 0.05 V from that of the stack with no layer, for an unknown cause. So the zero of these shifts is unsure by about that much, and those from the blank were mostly more negative than the measured ones. This layer's mean shift is negative from the blank and positive from the stack with no layer, so the calculation doesn't show which way it moves a threshold.", "threshold_shift_of_all_cells_V": {"mean": -0.05, "standard_error": 0.074, "cells": 128, "mean_from_the_stack_with_no_layer": 0.215}, "r2SCAN": {"vacuum_step_hafnia_less_silica_eV": -0.764, "slab_gap_eV": 4.454, "highest_filled_state_shares": {"O": 0.94, "Si": 0.0, "Hf": 0.03, "Sc": 0.03, "Ge": 0.0}, "lowest_empty_state_shares": {"O": 0.4, "Si": 0.0, "Hf": 0.6, "Sc": 0.0, "Ge": 0.0}, "threshold_shift_V": -0.252, "largest_force_left_eV_per_angstrom": 0.073, "dopants": {"Ge": {"effective_coordination_number": 3.95, "oxygen_bond_angstrom": 1.75, "share_of_its_oxygens_on_Si": 0.25, "share_of_its_oxygens_on_Hf": 0.12}, "Sc": {"effective_coordination_number": 4.8, "oxygen_bond_angstrom": 2.054, "share_of_its_oxygens_on_Si": 0.33, "share_of_its_oxygens_on_Hf": 0.43}}, "Si_O_Si_bridges": 43, "oxygens_on_one_Si": 10, "O_O_bonds": 0}, "structure_from_the_learned_potentials": {"cell_angstrom": [10.5, 10.5, 29.0], "elements": "O Si O O O Si Si Si Si O O Si O O O O Si O O O O O O Si O Si O O O O O Si O O O O Si O O Si O O Si O Si Si O O O Si Si Si Si O Si Si O Si O O O Si Si O O O O O O O O O O Hf O O O Hf Hf Hf O O O Hf O O O O Hf Hf Hf Hf O Hf Hf O O O O O Hf Hf O O O Hf Hf Hf O O O O O O O Hf O O O O O O O Hf O O Hf Hf Hf O O Hf O O O O Hf O O O O O O Hf Sc Sc O O O Ge O Sc O O O Sc O Sc O O O Sc O O Ge", "tags": "100111011111110000011000110101110111101010111000010100011101000001110001222211122121211111112122112221212221222211121112211212122111221122112212111111111111111111111", "positions_angstrom": [[0.438, 8.625, 14.605], [4.524, 10.298, 5.887], [1.972, 4.996, 6.433], [3.275, 10.497, 9.917], [1.8, 5.326, 10.659], [4.443, 3.551, 12.444], [3.104, 3.962, 7.003], [0.545, 5.973, 11.424], [5.764, 9.003, 11.222], [1.013, 8.668, 10.156], [2.854, 0.314, 15.338], [0.811, 8.809, 11.766], [4.763, 10.018, 11.988], [7.438, 3.166, 10.582], [4.598, 0.019, 7.525], [3.506, 0.895, 5.224], [0.924, 6.164, 6.898], [7.426, 4.479, 6.28], [9.435, 8.549, 8.597], [10.176, 4.847, 12.169], [7.314, 9.338, 11.451], [1.912, 10.171, 6.829], [0.801, 6.593, 8.467], [9.848, 1.529, 6.231], [1.026, 7.27, 12.379], [3.689, 9.687, 16.072], [3.828, 8.836, 5.663], [8.124, 1.186, 12.207], [4.62, 3.964, 6.336], [3.018, 1.463, 12.33], [4.343, 6.028, 10.294], [0.018, 7.661, 9.354], [3.237, 8.404, 8.181], [5.692, 2.449, 12.486], [3.427, 8.225, 15.443], [1.57, 5.27, 14.856], [3.324, 0.121, 11.547], [7.57, 10.186, 7.48], [8.092, 3.502, 13.169], [2.565, 8.672, 6.707], [9.891, 9.594, 11.999], [9.697, 3.078, 6.638], [7.257, 2.569, 12.072], [5.513, 7.57, 11.862], [5.621, 6.064, 11.325], [2.15, 1.126, 6.107], [9.974, 0.565, 7.544], [9.91, 5.659, 6.514], [6.497, 2.114, 6.867], [3.266, 4.86, 10.064], [7.138, 0.727, 6.297], [8.557, 10.335, 11.391], [8.919, 4.444, 6.986], [8.658, 4.427, 8.604], [4.135, 9.626, 8.81], [7.312, 4.408, 9.532], [5.421, 9.064, 9.625], [2.136, 3.758, 14.686], [6.092, 4.233, 8.482], [2.054, 9.729, 12.284], [2.488, 2.455, 7.003], [8.942, 10.105, 8.362], [6.124, 3.7, 6.939], [1.508, 7.546, 6.224], [8.492, 1.073, 5.452], [6.958, 5.71, 10.423], [8.81, 0.247, 9.844], [9.903, 6.702, 10.501], [3.309, 4.565, 8.468], [6.03, 0.002, 5.351], [0.724, 1.404, 5.374], [3.711, 3.586, 10.975], [3.702, 2.715, 21.958], [5.453, 3.832, 22.24], [0.206, 5.242, 21.758], [5.446, 5.203, 23.708], [2.002, 3.95, 20.104], [7.051, 0.131, 19.656], [7.436, 5.243, 19.606], [7.205, 1.249, 23.349], [7.203, 10.492, 21.767], [8.771, 1.298, 19.467], [1.952, 10.452, 23.721], [5.388, 2.774, 18.56], [7.2, 7.966, 21.95], [3.385, 9.448, 17.737], [2.213, 9.251, 20.124], [1.787, 6.506, 19.772], [2.029, 7.99, 18.449], [3.67, 0.187, 19.627], [0.238, 5.159, 19.697], [2.01, 2.75, 18.07], [3.691, 5.243, 21.758], [8.671, 2.369, 17.596], [8.956, 3.83, 22.242], [8.949, 5.205, 23.709], [1.885, 1.271, 19.684], [5.488, 4.358, 20.063], [8.958, 10.453, 23.719], [5.453, 10.453, 23.722], [5.45, 9.083, 22.25], [3.556, 5.335, 19.652], [3.7, 10.491, 21.765], [0.737, 4.465, 17.931], [0.205, 2.716, 21.96], [3.696, 6.494, 23.343], [1.953, 3.833, 22.246], [0.087, 0.313, 19.536], [0.204, 10.493, 21.761], [0.199, 7.967, 21.953], [5.456, 2.396, 23.769], [1.945, 7.646, 23.773], [9.047, 4.037, 20.139], [6.795, 6.919, 18.811], [5.435, 1.496, 20.078], [3.704, 1.246, 23.349], [6.157, 7.125, 16.083], [9.264, 6.459, 19.303], [5.293, 9.823, 16.188], [1.956, 2.395, 23.776], [5.451, 7.643, 23.771], [7.524, 6.446, 12.963], [7.239, 3.846, 18.141], [7.198, 6.496, 23.338], [5.32, 4.951, 12.457], [7.196, 5.242, 21.754], [5.509, 7.965, 17.665], [8.951, 9.084, 22.246], [0.205, 1.244, 23.349], [8.101, 1.64, 15.739], [3.947, 6.949, 18.505], [8.864, 8.198, 18.259], [7.207, 2.717, 21.955], [8.946, 7.646, 23.77], [5.343, 9.387, 19.995], [3.781, 4.059, 18.175], [1.949, 9.084, 22.246], [3.698, 7.966, 21.959], [0.172, 1.706, 17.92], [0.259, 9.037, 18.516], [1.95, 5.204, 23.72], [8.954, 2.396, 23.776], [8.769, 9.333, 20.104], [0.199, 6.498, 23.343], [1.827, 7.294, 14.934], [9.477, 2.548, 14.585], [9.553, 3.604, 16.242], [10.28, 0.668, 14.412], [3.494, 3.697, 13.754], [8.693, 5.217, 13.049], [6.759, 1.327, 17.858], [7.745, 7.156, 14.959], [3.811, 1.563, 18.071], [9.254, 5.619, 14.628], [9.172, 9.914, 16.816], [10.372, 5.494, 16.326], [8.043, 9.189, 14.659], [1.77, 0.933, 13.873], [7.107, 9.296, 18.013], [8.978, 7.05, 16.636], [1.263, 7.04, 16.847], [7.166, 10.445, 16.236], [2.324, 3.023, 16.1], [0.989, 2.843, 13.935], [9.695, 9.676, 15.148]]}, "structure_after_r2SCAN": {"cell_angstrom": [10.5, 10.5, 29.0], "elements": "O Si O O O Si Si Si Si O O Si O O O O Si O O O O O O Si O Si O O O O O Si O O O O Si O O Si O O Si O Si Si O O O Si Si Si Si O Si Si O Si O O O Si Si O O O O O O O O O O Hf O O O Hf Hf Hf O O O Hf O O O O Hf Hf Hf Hf O Hf Hf O O O O O Hf Hf O O O Hf Hf Hf O O O O O O O Hf O O O O O O O Hf O O Hf Hf Hf O O Hf O O O O Hf O O O O O O Hf Sc Sc O O O Ge O Sc O O O Sc O Sc O O O Sc O O Ge", "tags": "100111011111110000011000110101110111101010111000010100011101000001110001222211122121211111112122112221212221222211121112211212122111221122112212111111111111111111111", "positions_angstrom": [[0.843, 8.666, 14.678], [4.524, 10.298, 5.887], [1.972, 4.996, 6.433], [3.333, 10.537, 9.919], [1.86, 5.337, 10.65], [4.577, 3.528, 12.416], [3.104, 3.962, 7.003], [0.62, 5.994, 11.434], [5.82, 8.962, 11.198], [1.027, 8.684, 10.132], [3.219, 0.216, 15.409], [0.883, 8.838, 11.751], [4.816, 9.952, 11.984], [7.475, 3.151, 10.561], [4.598, 0.019, 7.525], [3.506, 0.895, 5.224], [0.924, 6.164, 6.898], [7.426, 4.479, 6.28], [9.435, 8.549, 8.597], [10.348, 4.856, 12.25], [7.37, 9.304, 11.398], [1.912, 10.171, 6.829], [0.801, 6.593, 8.467], [9.848, 1.529, 6.231], [1.099, 7.306, 12.342], [4.111, 9.65, 16.175], [3.828, 8.836, 5.663], [8.178, 1.145, 12.184], [4.62, 3.964, 6.336], [3.199, 1.468, 12.38], [4.382, 6.032, 10.269], [0.022, 7.662, 9.363], [3.237, 8.404, 8.181], [5.798, 2.412, 12.474], [3.807, 8.148, 15.656], [1.819, 5.274, 14.975], [3.406, 0.128, 11.556], [7.57, 10.186, 7.48], [8.228, 3.46, 13.122], [2.565, 8.672, 6.707], [9.948, 9.585, 12.005], [9.697, 3.078, 6.638], [7.361, 2.545, 12.06], [5.633, 7.522, 11.858], [5.677, 6.045, 11.258], [2.15, 1.126, 6.107], [9.974, 0.565, 7.544], [9.91, 5.659, 6.514], [6.497, 2.114, 6.867], [3.307, 4.854, 10.063], [7.138, 0.727, 6.297], [8.614, 10.304, 11.384], [8.919, 4.444, 6.986], [8.658, 4.427, 8.604], [4.135, 9.626, 8.81], [7.326, 4.392, 9.525], [5.419, 9.022, 9.611], [2.406, 3.772, 14.753], [6.092, 4.233, 8.482], [2.121, 9.771, 12.246], [2.488, 2.455, 7.003], [8.942, 10.105, 8.362], [6.124, 3.7, 6.939], [1.508, 7.546, 6.224], [8.492, 1.073, 5.452], [7.021, 5.728, 10.375], [8.85, 0.243, 9.84], [9.947, 6.68, 10.511], [3.309, 4.565, 8.468], [6.03, 0.002, 5.351], [0.724, 1.404, 5.374], [3.798, 3.59, 10.967], [4.231, 2.65, 22.009], [5.981, 3.767, 22.291], [0.734, 5.177, 21.809], [5.974, 5.138, 23.76], [2.52, 3.905, 20.148], [7.569, 0.02, 19.71], [7.945, 5.152, 19.648], [7.734, 1.184, 23.4], [7.732, 10.427, 21.818], [9.292, 1.196, 19.563], [2.48, 10.388, 23.772], [5.905, 2.702, 18.622], [7.728, 7.901, 22.001], [3.86, 9.441, 17.85], [2.68, 9.218, 20.184], [2.29, 6.466, 19.853], [2.531, 7.938, 18.527], [4.181, 0.152, 19.684], [0.76, 5.116, 19.736], [2.52, 2.708, 18.111], [4.219, 5.178, 21.809], [9.179, 2.213, 17.683], [9.485, 3.766, 22.294], [9.478, 5.141, 23.761], [2.434, 1.247, 19.763], [6.001, 4.27, 20.114], [9.486, 10.388, 23.77], [5.982, 10.389, 23.774], [5.979, 9.019, 22.301], [4.068, 5.27, 19.703], [4.228, 10.426, 21.817], [1.288, 4.431, 17.974], [0.734, 2.651, 22.011], [4.225, 6.429, 23.394], [2.482, 3.768, 22.297], [0.649, 0.263, 19.62], [0.733, 10.428, 21.813], [0.727, 7.902, 22.004], [5.985, 2.331, 23.82], [2.474, 7.581, 23.824], [9.584, 3.994, 20.198], [7.216, 6.798, 18.903], [5.94, 1.417, 20.136], [4.233, 1.182, 23.4], [6.55, 7.026, 16.18], [9.781, 6.337, 19.121], [5.716, 9.774, 16.226], [2.484, 2.331, 23.827], [5.979, 7.578, 23.822], [7.884, 6.53, 13.04], [7.771, 3.724, 18.22], [7.726, 6.431, 23.39], [5.486, 4.915, 12.385], [7.724, 5.177, 21.805], [5.988, 7.898, 17.773], [9.479, 9.019, 22.297], [0.733, 1.18, 23.401], [8.437, 1.678, 15.791], [4.407, 6.902, 18.569], [9.435, 8.199, 18.24], [7.735, 2.652, 22.006], [9.475, 7.581, 23.821], [5.857, 9.303, 20.03], [4.302, 4.012, 18.213], [2.477, 9.019, 22.297], [4.227, 7.902, 22.01], [0.706, 1.643, 18.035], [0.782, 9.049, 18.524], [2.478, 5.139, 23.771], [9.483, 2.332, 23.827], [9.281, 9.21, 20.135], [0.727, 6.433, 23.394], [2.177, 7.3, 15.125], [9.734, 2.668, 14.657], [10.09, 3.462, 16.414], [10.568, 0.721, 14.416], [3.71, 3.744, 13.762], [8.859, 5.153, 13.136], [7.258, 1.208, 17.959], [8.095, 7.116, 15.042], [4.328, 1.516, 18.105], [9.348, 5.214, 14.802], [9.633, 10.012, 16.868], [10.706, 5.414, 16.445], [8.425, 9.17, 14.752], [2.063, 0.975, 14.024], [7.62, 9.191, 18.035], [9.445, 7.104, 16.558], [1.612, 6.996, 16.993], [7.568, 10.431, 16.28], [2.729, 2.963, 16.103], [1.255, 2.88, 14.01], [10.071, 9.712, 15.175]]}, "run_times": ["melt and quench of 2 cells with the learned potential PET-MAD, 64 runs (165 atoms): 1,991 to 5,880 s each on 4 vCPUs (AMD EPYC, Intel Xeon).", "r²SCAN relaxation, 128 runs (165 atoms): 129 to 1,307 s each on 16 vCPUs (AMD EPYC, Intel Xeon).", "HSE06 single point, 4 runs (165 atoms): 437 to 1,139 s each on 16 vCPUs (AMD EPYC, Intel Xeon)."]}